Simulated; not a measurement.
{"formula": "K3Gd(PO4)2", "space_group": "P2_1/m", "property": "infrared spectrum", "method": {"name": "r²SCAN, from the harmonic vibrations at Γ and the Born charges, with those charges from Berry phases, and with the electronic permittivity in HSE06", "program": "dft", "known_error": "In our tests of r²SCAN on 200 measured infrared and Raman lines of 41 crystals, half of the frequencies were within 1.6% and nine in ten within 7%, soft ones worst, but no intensity was compared with a measurement; none of those tests was on a magnet."}, "notes": ["In our tests HSE06's electronic permittivity was 5% below the measured one in MnO, and 7 to 25% below PBEsol+U's in four oxides.", "By symmetry, the optical modes are 26Ag + 16Bg, seen in Raman spectra alone; and 15Au + 24Bu, seen in infrared spectra alone.", "Only a few kinds of bond are examined in naming a mode's motion, so it may also stretch others.", "The lines are at their harmonic, transverse frequencies. Stability away from Γ wasn't calculated. Intensities are areas, averaged over directions and for a mole of the formula as it's written. A relative one has the largest as 100, and is null where symmetry forbids the line. Brackets give the direction of the field that is absorbed. Only the main shares of the kinetic energy are given.", "The remaining notes are on the crystal's structure and ground state.", "The gap in r²SCAN is typically 20 to 30% too narrow, by our tests.", "r²SCAN can choose the wrong magnetic order, or give one to a crystal that really has none."], "caution": "Some of these results are doubtful; see the notes after them.", "values": {"infrared_active_lines": 39, "strongest_line_cm-1": 1005, "its_intensity_km_per_mol": 1985, "total_intensity_km_per_mol": 8340, "highest_polar_longitudinal_frequency_cm-1": 1129, "lines": [{"frequency_cm-1": 22, "symmetry": "Au (∥ b)", "relative_intensity": 3, "raman_active": false, "kinetic_energy": "O 72%"}, {"frequency_cm-1": 73, "symmetry": "Ag", "relative_intensity": null, "raman_active": true, "kinetic_energy": "Gd 37%, O 36%, K 21%"}, {"frequency_cm-1": 82, "symmetry": "Bg", "relative_intensity": null, "raman_active": true, "kinetic_energy": "Gd 75%"}, {"frequency_cm-1": 91, "symmetry": "Bg", "relative_intensity": null, "raman_active": true, "kinetic_energy": "K 83%"}, {"frequency_cm-1": 96, "symmetry": "Au (∥ b)", "relative_intensity": 2, "raman_active": false, "kinetic_energy": "K 81%"}, {"frequency_cm-1": 99, "symmetry": "Bg", "relative_intensity": null, "raman_active": true, "kinetic_energy": "O 64%, K 31%"}, {"frequency_cm-1": 100, "symmetry": "Bu (⊥ b)", "relative_intensity": 0, "raman_active": false, "kinetic_energy": "K 64%, O 19%"}, {"frequency_cm-1": 108, "symmetry": "Au (∥ b)", "relative_intensity": 1, "raman_active": false, "kinetic_energy": "O 95%", "motion": "turns PO₄ groups"}, {"frequency_cm-1": 111, "symmetry": "Ag", "relative_intensity": null, "raman_active": true, "kinetic_energy": "K 48%, Gd 39%"}, {"frequency_cm-1": 112, "symmetry": "Ag", "relative_intensity": null, "raman_active": true, "kinetic_energy": "K 86%"}, {"frequency_cm-1": 116, "symmetry": "Bu (⊥ b)", "relative_intensity": 0, "raman_active": false, "kinetic_energy": "K 72%, Gd 23%"}, {"frequency_cm-1": 117, "symmetry": "Au (∥ b)", "relative_intensity": 1, "raman_active": false, "kinetic_energy": "K 82%, O 16%"}, {"frequency_cm-1": 122, "symmetry": "Ag", "relative_intensity": null, "raman_active": true, "kinetic_energy": "K 60%, O 19%"}, {"frequency_cm-1": 124, "symmetry": "Bg", "relative_intensity": null, "raman_active": true, "kinetic_energy": "K 77%, O 18%"}, {"frequency_cm-1": 131, "symmetry": "Bu (⊥ b)", "relative_intensity": 0, "raman_active": false, "kinetic_energy": "K 84%"}, {"frequency_cm-1": 132, "symmetry": "Ag", "relative_intensity": null, "raman_active": true, "kinetic_energy": "Gd 47%, K 38%"}, {"frequency_cm-1": 140, "symmetry": "Ag", "relative_intensity": null, "raman_active": true, "kinetic_energy": "K 85%"}, {"frequency_cm-1": 143, "symmetry": "Bu (⊥ b)", "relative_intensity": 3, "raman_active": false, "kinetic_energy": "K 73%"}, {"frequency_cm-1": 148, "symmetry": "Bg", "relative_intensity": null, "raman_active": true, "kinetic_energy": "O 61%, K 34%"}, {"frequency_cm-1": 151, "symmetry": "Au (∥ b)", "relative_intensity": 0, "raman_active": false, "kinetic_energy": "K 55%, O 21%, Gd 17%"}, {"frequency_cm-1": 152, "symmetry": "Bu (⊥ b)", "relative_intensity": 12, "raman_active": false, "kinetic_energy": "K 38%, O 34%, Gd 17%"}, {"frequency_cm-1": 152, "symmetry": "Ag", "relative_intensity": null, "raman_active": true, "kinetic_energy": "K 54%, O 40%"}, {"frequency_cm-1": 161, "symmetry": "Ag", "relative_intensity": null, "raman_active": true, "kinetic_energy": "K 64%, O 24%"}, {"frequency_cm-1": 166, "symmetry": "Bg", "relative_intensity": null, "raman_active": true, "kinetic_energy": "O 64%, K 33%", "motion": "turns PO₄ groups"}, {"frequency_cm-1": 174, "symmetry": "Bu (⊥ b)", "relative_intensity": 4, "raman_active": false, "kinetic_energy": "K 75%, O 20%"}, {"frequency_cm-1": 179, "symmetry": "Bg", "relative_intensity": null, "raman_active": true, "kinetic_energy": "O 85%", "motion": "turns PO₄ groups"}, {"frequency_cm-1": 179, "symmetry": "Au (∥ b)", "relative_intensity": 2, "raman_active": false, "kinetic_energy": "O 56%, K 38%"}, {"frequency_cm-1": 180, "symmetry": "Ag", "relative_intensity": null, "raman_active": true, "kinetic_energy": "O 67%, K 21%"}, {"frequency_cm-1": 182, "symmetry": "Ag", "relative_intensity": null, "raman_active": true, "kinetic_energy": "K 55%, O 31%"}, {"frequency_cm-1": 184, "symmetry": "Bu (⊥ b)", "relative_intensity": 1, "raman_active": false, "kinetic_energy": "K 46%, O 42%"}, {"frequency_cm-1": 185, "symmetry": "Au (∥ b)", "relative_intensity": 13, "raman_active": false, "kinetic_energy": "O 78%", "motion": "turns PO₄ groups"}, {"frequency_cm-1": 188, "symmetry": "Bu (⊥ b)", "relative_intensity": 6, "raman_active": false, "kinetic_energy": "O 66%, K 22%"}, {"frequency_cm-1": 188, "symmetry": "Bg", "relative_intensity": null, "raman_active": true, "kinetic_energy": "O 66%, P 22%", "motion": "shifts PO₄ groups"}, {"frequency_cm-1": 195, "symmetry": "Bu (⊥ b)", "relative_intensity": 3, "raman_active": false, "kinetic_energy": "K 47%, O 25%, Gd 23%"}, {"frequency_cm-1": 196, "symmetry": "Ag", "relative_intensity": null, "raman_active": true, "kinetic_energy": "O 60%, P 20%, K 17%", "motion": "shifts PO₄ groups"}, {"frequency_cm-1": 209, "symmetry": "Bg", "relative_intensity": null, "raman_active": true, "kinetic_energy": "O 62%, K 18%"}, {"frequency_cm-1": 210, "symmetry": "Bu (⊥ b)", "relative_intensity": 22, "raman_active": false, "kinetic_energy": "O 47%, Gd 21%, K 16%"}, {"frequency_cm-1": 212, "symmetry": "Ag", "relative_intensity": null, "raman_active": true, "kinetic_energy": "O 43%, K 32%, P 20%", "motion": "shifts PO₄ groups"}, {"frequency_cm-1": 220, "symmetry": "Bu (⊥ b)", "relative_intensity": 3, "raman_active": false, "kinetic_energy": "O 75%", "motion": "turns PO₄ groups"}, {"frequency_cm-1": 225, "symmetry": "Au (∥ b)", "relative_intensity": 5, "raman_active": false, "kinetic_energy": "O 88%", "motion": "turns PO₄ groups"}, {"frequency_cm-1": 231, "symmetry": "Ag", "relative_intensity": null, "raman_active": true, "kinetic_energy": "O 48%, P 19%, Gd 18%", "motion": "shifts PO₄ groups"}, {"frequency_cm-1": 231, "symmetry": "Au (∥ b)", "relative_intensity": 5, "raman_active": false, "kinetic_energy": "O 86%", "motion": "turns PO₄ groups"}, {"frequency_cm-1": 241, "symmetry": "Bu (⊥ b)", "relative_intensity": 2, "raman_active": false, "kinetic_energy": "O 65%, P 30%", "motion": "shifts PO₄ groups"}, {"frequency_cm-1": 241, "symmetry": "Bg", "relative_intensity": null, "raman_active": true, "kinetic_energy": "O 93%", "motion": "turns PO₄ groups"}, {"frequency_cm-1": 243, "symmetry": "Ag", "relative_intensity": null, "raman_active": true, "kinetic_energy": "O 68%, P 17%", "motion": "stretches Gd–O"}, {"frequency_cm-1": 388, "symmetry": "Au (∥ b)", "relative_intensity": 0, "raman_active": false, "kinetic_energy": "O 100%", "motion": "bends PO₄ groups"}, {"frequency_cm-1": 398, "symmetry": "Au (∥ b)", "relative_intensity": 1, "raman_active": false, "kinetic_energy": "O 100%", "motion": "bends PO₄ groups"}, {"frequency_cm-1": 406, "symmetry": "Bu (⊥ b)", "relative_intensity": 0, "raman_active": false, "kinetic_energy": "O 99%", "motion": "bends PO₄ groups"}, {"frequency_cm-1": 409, "symmetry": "Ag", "relative_intensity": null, "raman_active": true, "kinetic_energy": "O 99%", "motion": "bends PO₄ groups"}, {"frequency_cm-1": 410, "symmetry": "Bg", "relative_intensity": null, "raman_active": true, "kinetic_energy": "O 100%", "motion": "bends PO₄ groups"}, {"frequency_cm-1": 419, "symmetry": "Bg", "relative_intensity": null, "raman_active": true, "kinetic_energy": "O 100%", "motion": "bends PO₄ groups"}, {"frequency_cm-1": 443, "symmetry": "Ag", "relative_intensity": null, "raman_active": true, "kinetic_energy": "O 99%", "motion": "bends PO₄ groups"}, {"frequency_cm-1": 458, "symmetry": "Bu (⊥ b)", "relative_intensity": 0, "raman_active": false, "kinetic_energy": "O 97%", "motion": "bends PO₄ groups"}, {"frequency_cm-1": 533, "symmetry": "Au (∥ b)", "relative_intensity": 5, "raman_active": false, "kinetic_energy": "O 73%, P 27%", "motion": "bends PO₄ groups"}, {"frequency_cm-1": 540, "symmetry": "Bu (⊥ b)", "relative_intensity": 5, "raman_active": false, "kinetic_energy": "O 73%, P 26%", "motion": "bends PO₄ groups"}, {"frequency_cm-1": 553, "symmetry": "Ag", "relative_intensity": null, "raman_active": true, "kinetic_energy": "O 76%, P 23%", "motion": "bends PO₄ groups"}, {"frequency_cm-1": 554, "symmetry": "Bg", "relative_intensity": null, "raman_active": true, "kinetic_energy": "O 78%, P 22%", "motion": "bends PO₄ groups"}, {"frequency_cm-1": 563, "symmetry": "Bu (⊥ b)", "relative_intensity": 10, "raman_active": false, "kinetic_energy": "O 69%, P 30%", "motion": "bends PO₄ groups"}, {"frequency_cm-1": 565, "symmetry": "Ag", "relative_intensity": null, "raman_active": true, "kinetic_energy": "O 74%, P 26%", "motion": "bends PO₄ groups"}, {"frequency_cm-1": 571, "symmetry": "Ag", "relative_intensity": null, "raman_active": true, "kinetic_energy": "O 78%, P 22%", "motion": "bends PO₄ groups"}, {"frequency_cm-1": 577, "symmetry": "Au (∥ b)", "relative_intensity": 3, "raman_active": false, "kinetic_energy": "O 66%, P 33%", "motion": "bends PO₄ groups"}, {"frequency_cm-1": 579, "symmetry": "Bu (⊥ b)", "relative_intensity": 3, "raman_active": false, "kinetic_energy": "O 82%, P 17%", "motion": "bends PO₄ groups"}, {"frequency_cm-1": 582, "symmetry": "Bg", "relative_intensity": null, "raman_active": true, "kinetic_energy": "O 69%, P 30%", "motion": "bends PO₄ groups"}, {"frequency_cm-1": 592, "symmetry": "Bu (⊥ b)", "relative_intensity": 9, "raman_active": false, "kinetic_energy": "O 77%, P 23%", "motion": "bends PO₄ groups"}, {"frequency_cm-1": 606, "symmetry": "Ag", "relative_intensity": null, "raman_active": true, "kinetic_energy": "O 80%, P 19%", "motion": "bends PO₄ groups"}, {"frequency_cm-1": 931, "symmetry": "Bu (⊥ b)", "relative_intensity": 1, "raman_active": false, "kinetic_energy": "O 99%", "motion": "stretches P–O symmetrically"}, {"frequency_cm-1": 934, "symmetry": "Ag", "relative_intensity": null, "raman_active": true, "kinetic_energy": "O 99%", "motion": "stretches P–O symmetrically"}, {"frequency_cm-1": 961, "symmetry": "Bu (⊥ b)", "relative_intensity": 4, "raman_active": false, "kinetic_energy": "O 98%", "motion": "stretches P–O symmetrically"}, {"frequency_cm-1": 968, "symmetry": "Ag", "relative_intensity": null, "raman_active": true, "kinetic_energy": "O 92%", "motion": "stretches P–O"}, {"frequency_cm-1": 971, "symmetry": "Au (∥ b)", "relative_intensity": 69, "raman_active": false, "kinetic_energy": "O 59%, P 41%", "motion": "stretches P–O antisymmetrically"}, {"frequency_cm-1": 972, "symmetry": "Bg", "relative_intensity": null, "raman_active": true, "kinetic_energy": "O 59%, P 41%", "motion": "stretches P–O antisymmetrically"}, {"frequency_cm-1": 989, "symmetry": "Ag", "relative_intensity": null, "raman_active": true, "kinetic_energy": "O 65%, P 35%", "motion": "stretches P–O antisymmetrically"}, {"frequency_cm-1": 1001, "symmetry": "Au (∥ b)", "relative_intensity": 45, "raman_active": false, "kinetic_energy": "O 55%, P 45%", "motion": "stretches P–O antisymmetrically"}, {"frequency_cm-1": 1002, "symmetry": "Bg", "relative_intensity": null, "raman_active": true, "kinetic_energy": "O 55%, P 45%", "motion": "stretches P–O antisymmetrically"}, {"frequency_cm-1": 1005, "symmetry": "Bu (⊥ b)", "relative_intensity": 100, "raman_active": false, "kinetic_energy": "O 58%, P 42%", "motion": "stretches P–O antisymmetrically"}, {"frequency_cm-1": 1024, "symmetry": "Ag", "relative_intensity": null, "raman_active": true, "kinetic_energy": "O 57%, P 43%", "motion": "stretches P–O antisymmetrically"}, {"frequency_cm-1": 1044, "symmetry": "Bu (⊥ b)", "relative_intensity": 36, "raman_active": false, "kinetic_energy": "O 59%, P 41%", "motion": "stretches P–O antisymmetrically"}, {"frequency_cm-1": 1055, "symmetry": "Ag", "relative_intensity": null, "raman_active": true, "kinetic_energy": "O 55%, P 44%", "motion": "stretches P–O antisymmetrically"}, {"frequency_cm-1": 1072, "symmetry": "Bu (⊥ b)", "relative_intensity": 35, "raman_active": false, "kinetic_energy": "O 58%, P 42%", "motion": "stretches P–O antisymmetrically"}, {"frequency_cm-1": 1102, "symmetry": "Ag", "relative_intensity": null, "raman_active": true, "kinetic_energy": "O 56%, P 44%", "motion": "stretches P–O antisymmetrically"}, {"frequency_cm-1": 1104, "symmetry": "Bu (⊥ b)", "relative_intensity": 0, "raman_active": false, "kinetic_energy": "O 58%, P 42%", "motion": "stretches P–O antisymmetrically"}]}, "structure": {"cell": {"a": 7.394, "b": 5.634, "c": 9.44, "beta": 90.82}, "sites": [["K", "2e", 0.0059, 0.25, 0.1906], ["K", "2e", 0.299, 0.25, 0.918], ["K", "2e", 0.8642, 0.25, 0.5908], ["Gd", "2e", 0.5064, 0.25, 0.2904], ["P", "2e", 0.3104, 0.25, 0.5734], ["P", "2e", 0.7321, 0.25, 0.9116], ["O", "2e", 0.2164, 0.25, 0.4258], ["O", "2e", 0.515, 0.25, 0.546], ["O", "2e", 0.6744, 0.25, 0.0684], ["O", "2e", 0.9374, 0.25, 0.8984], ["O", "4f", 0.2562, 0.0264, 0.6578], ["O", "4f", 0.3471, 0.5266, 0.1627]], "relaxed_in": "r²SCAN", "starting_structure": "a measured one from the Crystallography Open Database"}, "ground_state": {"method": "r²SCAN", "program": "dft", "energy_above_hull_meV_per_atom": 0, "magnetic_order": "ferromagnetic", "kind_of_order_is_decided_in_this_method": false}, "notes_on_the_results": {"notes": ["The Born charges, as means over directions and each element's atoms, are 1.21 for K, 3.98 for Gd, 3.39 for P and −1.80 for O. A line's dipole needn't follow from the mean Born charges, since their principal values run from 2.50 to 3.75 for P and from −3.39 to −1.19 for O.", "The polar mode at 22 cm⁻¹ is so soft that a small error in the forces would move it far.", "The lowest vibration at Γ, at 22 cm⁻¹, is too near zero to tell whether the crystal would distort.", "The remaining notes are on the crystal's structure and ground state.", "The magnetic order is undecided, since the lowest states are too close to rank with confidence."]}, "run_times": {"this_property": ["r²SCAN finite-difference Γ-point phonons with their ground state (28 atoms, 24 k-points, spin-polarised): 12 min on 16 vCPUs (Intel Xeon).", "r²SCAN single point with Berry-phase polarisation, 53 runs (28 atoms, 36 k-points, spin-polarised): 11 to 62 s each on 16 vCPUs, summing to 24 min.", "HSE06 single point (28 atoms, 8 k-points, spin-polarised): 54 s on 16 vCPUs (Intel Xeon).", "HSE06 DFPT permittivity and Born charges with their ground state (28 atoms, 8 k-points, further k-points of its own for the field's response, spin-polarised): 5.5 min on 32 vCPUs (Intel Xeon).", "Together these used 13 vCPU-hours."]}}